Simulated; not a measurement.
{"formula": "CsAuTe3", "space_group": "C2/c", "property": "band gap under pressure", "method": {"name": "r²SCAN+rVV10, from cells of slightly less and more volume with the shape and atoms relaxed, at 0 K", "program": "dft", "known_error": "In our tests of r²SCAN on nine mostly stiff crystals without moments, the gap's dE/d ln V was on average 1.0 eV from the measured one and its dE/dP 7 meV per GPa, though a soft crystal's error per GPa can be many times that."}, "notes": ["The slopes leave out spin–orbit coupling, which can change them.", "The remaining notes are on the crystal's structure and ground state.", "Without spin–orbit coupling, a narrow gap in r²SCAN+rVV10 of a compound of Sb, Te, Hg or Tl can be too wide as well as too narrow."], "caution": "Some of these results are doubtful; see the notes after them.", "values": {"gap_slope_with_pressure_meV_per_GPa": -158, "gap_slope_with_log_volume_eV": 2.75, "least_direct_gap_slope_with_log_volume_eV": null, "hydrostatic_bulk_modulus_GPa": 17.4}, "structure": {"cell": {"a": 7.228, "b": 12.937, "c": 8.243, "beta": 103.09}, "sites": [["Cs", "4e", 0, 0.1765, 0.25], ["Au", "4e", 0, 0.451, 0.25], ["Te", "4e", 0, 0.799, 0.25], ["Te", "8f", 0.2324, 0.4319, 0.0506]], "relaxed_in": "r²SCAN+rVV10", "starting_structure": "a calculated one, made by putting other elements into a structure from the Materials Project or the Crystallography Open Database and relaxing it with the learned potential PET-OMat"}, "ground_state": {"method": "r²SCAN+rVV10", "program": "dft", "energy_above_hull_meV_per_atom": 16, "band_gap_eV": 0.86, "band_gap_with_spin_orbit_eV": 0.84, "magnetic_order": "none"}, "notes_on_the_results": {"notes": ["With 2% less and more volume (steps of 0.02 in ln V), and the shape and atoms relaxed, the pressure changes by +0.37 and −0.32 GPa, which is a bulk modulus of 17.4 GPa. Each 1% of volume changes a by 0.17%, b by 0.53% and c by 0.28%, and the angles too.", "The r²SCAN+rVV10 gap changes by −57 meV when squeezed and by +53 meV when stretched, so dE/d ln V is 2.75 eV and dE/dP is −157.9 meV per GPa.", "The least direct gap changes by −23 meV when squeezed and by +10 meV when stretched. Those make no single slope. The squeezed side alone gives a dE/d ln V of 1.16 eV and the stretched side 0.49, and neither counts as a result."]}, "run_times": {"this_property": ["r²SCAN+rVV10 relaxation in a fixed cell, 7 runs (10 atoms, 108 k-points): from 15 s (3 steps) to 36 s (5 steps) on 16 vCPUs (Intel Xeon), summing to 3.0 min.", "r²SCAN+rVV10 single point with band energies, 3 runs (10 atoms, bands at 47 k-points): from 8 s (30 k-points) to 14 s (80 k-points) on 16 vCPUs (Intel Xeon), summing to 31 s.", "Together these used 57 vCPU-minutes."]}}